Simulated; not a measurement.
{"formula": "InNbO4", "space_group": "C2/m", "property": "point defect", "of": {"defect": "interstitial Nb"}, "method": {"name": "DD-RSH-CAM supercell at one k-point, with the atoms held where r²SCAN left them after a search in PBEsol, and corrected for its size", "program": "VASP 6.6.1, with our DFT code for the band gap and the permittivities, and pydefect 0.10.1 for the correction"}, "notes": ["Charges from +5 to −1 were calculated, in a supercell of 72 atoms whose images lie 9.9 Å apart. There, at one mean-value k-point, away from Γ, VASP relaxed 19 defect structures with PBEsol, and then, with r²SCAN, the best at each charge that the defect held. A relaxation stops, often at its first step in the second functional, once it is predicted to gain under 4 meV more in the first or 8 meV in the second, and that gain is counted. One that runs out of steps may have up to 50 meV left. The size correction (after Kumagai and Oba) uses a static permittivity of 11 to 32 by axis.", "Only its likeliest places were calculated, so a lower one may have been missed.", "The remaining notes are on the crystal's structure and ground state.", "In a wide-gap oxide of Ti, V, Nb, Ta, Mo or W, the gap in r²SCAN is typically 0 to 15% below the measured edge of absorption, by our tests."], "caution": "Some of these results are doubtful; see the notes after them.", "values": {"stable_charges": null, "transition_levels": null}, "structure": {"cell": {"a": 13.252, "b": 3.89, "c": 6.967, "beta": 107.35}, "sites": [["In", "4i", 0.1942, 0, 0.2986], ["Nb", "4i", 0.0985, 0, 0.7177], ["O", "4i", 0.0502, 0, 0.3695], ["O", "4i", 0.1312, 0, 0.9877], ["O", "4i", 0.2468, 0, 0.6472], ["O", "4i", 0.3731, 0, 0.3051]], "relaxed_in": "r²SCAN", "starting_structure": "a calculated one from the Open Quantum Materials Database"}, "ground_state": {"method": "r²SCAN", "program": "our DFT code", "energy_above_hull_meV_per_atom": 45, "magnetic_order": "none"}, "notes_on_the_results": {"notes": ["VASP then ran DD-RSH-CAM on seven of the defect's structures and on the perfect cell, with the atoms held. Those are the states that were stable in r²SCAN or might become so, with any other spin that lay lowest in PBEsol but that neither of the two could hold, and the hybrid hasn't tested any other charge. The valence-band top is the perfect cell's highest level, moved by r²SCAN's step from its k-point to the true top, and the gap of 6.5 eV is DD-RSH-CAM's by our DFT code. DD-RSH-CAM's share of exact exchange falls from 100% at short range to 24% at long range, which is the inverse of the crystal's electronic permittivity, and is half way between at 0.4 Å. Where a band edge is made of d levels whose shell isn't full, DD-RSH-CAM's gap can be far too wide: by 1 to 3 eV in the monoxides from MnO to NiO (Liu et al., 2020, J. Phys.: Condens. Matter 32, 015502). In our tests it is 0.7 eV too wide in TiO₂, whose shell is empty, and in LiCoO₂, whose cobalt has no moment, it is 6.5 eV where HSE06 gives 4.2.", "Its levels in DD-RSH-CAM aren't settled, since not every run finished soundly.", "Counting from the valence-band top, the study from r²SCAN's energies, in HSE06's gap of 5.1 eV, has (+5/+4) at 2.51 eV; (+4/+3) at 2.79 eV; (+3/+2) at 3.30 eV; (+2/+1) at 3.45 eV; (+1/0) at 4.75 eV. That puts (+5/+4) 2.54 eV, (+4/+3) 2.26 eV, (+3/+2) 1.75 eV, (+2/+1) 1.61 eV and (+1/0) 0.31 eV below HSE06's conduction-band bottom.", "These further numbers aren't settled. By DD-RSH-CAM's own states, at +5, +4, +3, +2, +1 and 0, (+5/+4) lies 3.14 eV above the valence-band top, (+4/+3) lies 3.01 eV below the conduction-band bottom, (+3/+2) lies 2.42 eV below the conduction-band bottom, (+2/+1) lies 1.97 eV below the conduction-band bottom and (+1/0) lies 0.87 eV below the conduction-band bottom.", "The remaining notes are on the crystal's structure and ground state.", "The crystal lies 45 meV per atom above another structure of this formula, a measured one (COD 1524100) in space group P2/c."], "on_the_method": {"known_error": "This sort of defect wasn't checked systematically, but donors' levels deeper than 0.1 eV were 0.4 eV from measured ones on average, and anion vacancies' 0.2 eV."}}, "run_times": {"this_property": ["Our DFT code, r²SCAN DFPT permittivity and Born charges with their ground state (12 atoms, 72 k-points, further k-points of its own for the field's response): 16 s on 16 vCPUs (AMD EPYC).", "Our DFT code, RPA@r²SCAN dielectric matrix at one q-point with its ground state (12 atoms, 4 k-points, 715 empty bands, 150 eV screening cutoff): 10 s on 16 vCPUs (AMD EPYC).", "Our DFT code, DD-RSH-CAM single point (12 atoms, 36 k-points): 23 s on 16 vCPUs (AMD EPYC).", "Our DFT code, DD-RSH-CAM's screened stand-in single point with band energies (12 atoms, 36 k-points, bands at 5 k-points): 44 s on 16 vCPUs (Intel Xeon).", "Our DFT code, r²SCAN single point (12 atoms, 72 k-points): 7 s on 4 vCPUs (Intel Xeon).", "Our DFT code, HSE06 single point with band energies (12 atoms, 36 k-points, bands at 5 k-points): 40 s on 16 vCPUs (Intel Xeon).", "Our DFT code, r²SCAN single point with band energies (12 atoms, 135 k-points, bands at 4 k-points): 13 s on 4 vCPUs (Intel Xeon).", "Our DFT code, r²SCAN DFPT Γ-point phonons, permittivity and Born charges with their ground state (12 atoms, 72 k-points, further k-points of its own for the field's response): 22 s on 16 vCPUs (AMD EPYC).", "pydefect, finite-size charge corrections, 29 runs: 2 to 4 s each on 4 vCPUs, summing to 70 s.", "Its runs, timed or not, include those on the perfect crystal, and the semilocal search for the defect's structures."]}}